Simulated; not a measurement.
{"formula": "Sc2Ti4O9", "space_group": "Cc", "property": "altermagnetism and spin splitting", "method": {"name": "r²SCAN+U (U = 1.4 eV on Ti)", "program": "dft", "known_error": "Its classing of a given order agreed with a second analysis for all 137 antiferromagnets in our tests, so it is as sure as the calculated order and structure."}, "notes": ["The remaining notes are on the crystal's structure and ground state.", "r²SCAN+U can choose the wrong magnetic order, or give one to a crystal that really has none.", "A U can give moments to a compound with one d electron that really has none, as it does the metal SrVO₃, and VO₂, whose ions really pair.", "With a U, an order of the d orbitals can distort a crystal far more than it really does."], "values": {"is_altermagnet": false, "largest_spin_moment_within_a_sphere_μB": 0.66, "best_other_order_less_best_altermagnet_meV_per_magnetic_atom": -1.7}, "structure": {"cell": {"a": 9.053, "b": 5.235, "c": 14.09, "beta": 90.23}, "sites": [["Sc", "4a", 0, 0.0077, 0], ["Sc", "4a", 0.004, 0.0194, 0.2896], ["Ti", "4a", 0.174, 0.4944, 0.4586], ["Ti", "4a", 0.1755, 0.4867, 0.6618], ["Ti", "4a", 0.3366, 0.0157, 0.1276], ["Ti", "4a", 0.3434, 0.0079, 0.3306], ["O", "4a", 0.0013, 0.304, 0.8917], ["O", "4a", 0.0155, 0.3446, 0.5668], ["O", "4a", 0.1548, 0.1617, 0.3977], ["O", "4a", 0.1707, 0.2142, 0.0583], ["O", "4a", 0.1935, 0.1302, 0.7285], ["O", "4a", 0.3191, 0.3338, 0.5618], ["O", "4a", 0.3305, 0.3233, 0.2274], ["O", "4a", 0.3513, 0.342, 0.8951], ["O", "4a", 0.49, 0.1353, 0.7264]], "relaxed_in": "r²SCAN+U (U = 1.4 eV on Ti)", "starting_structure": "a calculated one from the Alexandria database"}, "ground_state": {"method": "r²SCAN+U", "program": "dft", "energy_above_hull_meV_per_atom": 24, "magnetic_order": "antiferromagnetic"}, "notes_on_the_results": {"notes": ["In the calculated order, spins are opposed in all of the Ti3–Ti4 pairs at 2.86 Å and in all of the Ti1–Ti2 pairs at 2.86 Å. An element's sites are numbered as they come in the structure. The real crystal's pattern can be another.", "It isn't an altermagnet, since a translation takes one spin's atoms to the other's, which makes the two spins' bands the same at every k-point. Of the orders that were searched, the best altermagnet lies 1.7 meV per Ti higher.", "The remaining notes are on the crystal's structure and ground state.", "The crystal's relaxation began in space group P-3c1 with 30 atoms in the primitive cell, and didn't keep that symmetry."]}}